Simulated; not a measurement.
{"material": "amorphous B₀.₉P₀.₁O₁.₆ on 4H-SiC", "family": "amorphous insulators on GaN and silicon carbide", "design": {"channel": "4H-SiC", "host": "B", "guest": "P", "share": 0.1, "nitrogen": 0}, "what": "one periodic stack of amorphous B₀.₉P₀.₁O₁.₆ and 4H-SiC(0001), with two interfaces", "formula": "B41C120H24O86P5Si120", "method": "Quenched from the melt with the learned potential PET-MAD, and partly relaxed in r²SCAN with the channel's inner planes held. The barriers use this stack's line-up, HSE06 edges for the channel, and dielectric-dependent PBE0 edges for the vibrating glass. The channel is two mirrored halves, whose backs are capped with hydrogen and face each other across a gap.", "check_against_measurements": {"summary": "Barriers for holes were compared with 18 photoemission values from three groups, mostly of simple oxides on GaN. A change of insulator within one group's values was 0.63 eV off, against 1.03 eV for predicting no change, but among the metal oxides alone it was hardly better than predicting no change. Barriers for electrons failed the same check (1.6 eV off, no better than no change), and oxynitrides, the interface's own dipole and the other properties are unchecked.", "properties": {"barrier for holes": {"bar": "missed, with an error in a change of 0.63 eV, where 0.5 was allowed and predicting no change gives 1.03", "least_change_taken_as_resolved": "0.65 eV"}}, "failed": {"barrier for electrons": "an error in a change of 1.63 eV, against a bar of 0.50 and 1.60 for predicting no change"}}, "known_limit": "Against 12 measured cases on GaN and SiC, ten of this method's conduction edges were within about 0.8 eV, as often high as low. MgO's was about 3 eV too low, and that of an oxide of Al and Ti 1.5 eV too high. So a change in the barrier for electrons between insulators was no better than predicting none.", "caveats": ["By our own rule, a cell is partly crystallised if its cations' strongest Bragg peak is over half a perfect crystal's. Glassy ones have 0.15 to 0.4 of it, and some lie between.", "The hybrid's gaps of these glasses can miss those of real films by about 2 eV either way. Silica's is 9.9 eV against a measured 8.9 (Afanas'ev and Stesmans, 2000), and MgO's barriers on GaN are 2.3 eV for holes and 0.1 for electrons, against a measured 1.2 and 2.8 (Supardan and colleagues, 2019)."], "quench_ps": 13.8, "partly_crystallised": false, "strongest_bragg_peak_of_the_cations": 0.184, "barriers_ev": {"electrons": 2.416, "holes": 4.962}, "r2scan_gap_at_one_k_point_ev": 2.148, "largest_force_left_ev_angstrom": 1.793, "structure_from_learned_potential": {"lattice_angstrom": [[9.228, 5.328, 0.0], [-9.228, 5.328, 0.0], [0.0, 0.0, 47.963]], "sites_fractional": [["Si", 0.0003, 0.5054, 0.5704], ["Si", 0.1699, 0.8384, 0.5703], ["Si", 0.0003, 0.0053, 0.5718], ["Si", 0.1689, 0.3352, 0.5713], ["Si", 0.3361, 0.667, 0.571], ["Si", 0.3368, 0.1707, 0.5712], ["Si", 0.4982, 0.5066, 0.5717], ["Si", 0.6695, 0.8355, 0.5727], ["Si", 0.5007, 0.0028, 0.571], ["Si", 0.6703, 0.3359, 0.5684], ["Si", 0.8384, 0.6658, 0.5705], ["Si", 0.8298, 0.1761, 0.5728], ["C", 0.1702, 0.6704, 0.5583], ["C", 0.3354, 0.0041, 0.5577], ["C", 0.1683, 0.1688, 0.5583], ["C", 0.3326, 0.5011, 0.5572], ["C", 0.5025, 0.8349, 0.5588], ["C", 0.5019, 0.3398, 0.5589], ["C", 0.6701, 0.6692, 0.5592], ["C", 0.8329, 0.0066, 0.5599], ["C", 0.6652, 0.1669, 0.5568], ["C", 0.8358, 0.5023, 0.5559], ["C", 0.0013, 0.8379, 0.5583], ["C", 0.0012, 0.3369, 0.5592], ["Si", 0.1674, 0.6671, 0.5189], ["Si", 0.3337, 0.0008, 0.5187], ["Si", 0.1668, 0.1668, 0.519], ["Si", 0.3329, 0.4999, 0.5185], ["Si", 0.5007, 0.8336, 0.5192], ["Si", 0.4999, 0.3348, 0.519], ["Si", 0.6671, 0.667, 0.5193], ["Si", 0.8328, 0.0014, 0.5197], ["Si", 0.6666, 0.1661, 0.5183], ["Si", 0.8338, 0.5005, 0.5178], ["Si", 0.0001, 0.8344, 0.5189], ["Si", 1.0, 0.3337, 0.5193], ["C", 0.1667, 0.5, 0.5059], ["C", 0.3333, 0.8333, 0.5059], ["C", 0.1667, 1.0, 0.5059], ["C", 0.3333, 0.3333, 0.5059], ["C", 0.5, 0.6667, 0.5059], ["C", 0.5, 0.1667, 0.5059], ["C", 0.6667, 0.5, 0.5059], ["C", 0.8333, 0.8333, 0.5059], ["C", 0.6667, 1.0, 0.5059], ["C", 0.8333, 0.3333, 0.5059], ["C", 0.0, 0.6667, 0.5059], ["C", 0.0, 0.1667, 0.5059], ["Si", 0.1667, 0.5, 0.4664], ["Si", 0.3333, 0.8333, 0.4664], ["Si", 0.1667, 1.0, 0.4664], ["Si", 0.3333, 0.3333, 0.4664], ["Si", 0.5, 0.6667, 0.4664], ["Si", 0.5, 0.1667, 0.4664], ["Si", 0.6667, 0.5, 0.4664], ["Si", 0.8333, 0.8333, 0.4664], ["Si", 0.6667, 1.0, 0.4664], ["Si", 0.8333, 0.3333, 0.4664], ["Si", 0.0, 0.6667, 0.4664], ["Si", 0.0, 0.1667, 0.4664], ["C", 0.1667, 0.6667, 0.4532], ["C", 0.3333, 0.0, 0.4532], ["C", 0.1667, 0.1667, 0.4532], ["C", 0.3333, 0.5, 0.4532], ["C", 0.5, 0.8333, 0.4532], ["C", 0.5, 0.3333, 0.4532], ["C", 0.6667, 0.6667, 0.4532], ["C", 0.8333, 0.0, 0.4532], ["C", 0.6667, 0.1667, 0.4532], ["C", 0.8333, 0.5, 0.4532], ["C", 0.0, 0.8333, 0.4532], ["C", 0.0, 0.3333, 0.4532], ["Si", 0.1667, 0.6667, 0.4139], ["Si", 0.3333, 0.0, 0.4139], ["Si", 0.1667, 0.1667, 0.4139], ["Si", 0.3333, 0.5, 0.4139], ["Si", 0.5, 0.8333, 0.4139], ["Si", 0.5, 0.3333, 0.4139], ["Si", 0.6667, 0.6667, 0.4139], ["Si", 0.8333, 0.0, 0.4139], ["Si", 0.6667, 0.1667, 0.4139], ["Si", 0.8333, 0.5, 0.4139], ["Si", 0.0, 0.8333, 0.4139], ["Si", 0.0, 0.3333, 0.4139], ["C", 1.0, 0.5, 0.4009], ["C", 0.1667, 0.8333, 0.4009], ["C", 0.0, 0.0, 0.4009], ["C", 0.1667, 0.3333, 0.4009], ["C", 0.3333, 0.6667, 0.4009], ["C", 0.3333, 0.1667, 0.4009], ["C", 0.5, 0.5, 0.4009], ["C", 0.6667, 0.8333, 0.4009], ["C", 0.5, 1.0, 0.4009], ["C", 0.6667, 0.3333, 0.4009], ["C", 0.8333, 0.6667, 0.4009], ["C", 0.8333, 0.1667, 0.4009], ["Si", 1.0, 0.5, 0.3614], ["Si", 0.1667, 0.8333, 0.3614], ["Si", 0.0, 0.0, 0.3614], ["Si", 0.1667, 0.3333, 0.3614], ["Si", 0.3333, 0.6667, 0.3614], ["Si", 0.3333, 0.1667, 0.3614], ["Si", 0.5, 0.5, 0.3614], ["Si", 0.6667, 0.8333, 0.3614], ["Si", 0.5, 1.0, 0.3614], ["Si", 0.6667, 0.3333, 0.3614], ["Si", 0.8333, 0.6667, 0.3614], ["Si", 0.8333, 0.1667, 0.3614], ["C", 0.1667, 0.6667, 0.3482], ["C", 0.3333, 0.0, 0.3482], ["C", 0.1667, 0.1667, 0.3482], ["C", 0.3333, 0.5, 0.3482], ["C", 0.5, 0.8333, 0.3482], ["C", 0.5, 0.3333, 0.3482], ["C", 0.6667, 0.6667, 0.3482], ["C", 0.8333, 0.0, 0.3482], ["C", 0.6667, 0.1667, 0.3482], ["C", 0.8333, 0.5, 0.3482], ["C", 0.0, 0.8333, 0.3482], ["C", 0.0, 0.3333, 0.3482], ["H", 0.1667, 0.6667, 0.3259], ["H", 0.3333, 0.0, 0.3259], ["H", 0.1667, 0.1667, 0.3259], ["H", 0.3333, 0.5, 0.3259], ["H", 0.5, 0.8333, 0.3259], ["H", 0.5, 0.3333, 0.3259], ["H", 0.6667, 0.6667, 0.3259], ["H", 0.8333, 0.0, 0.3259], ["H", 0.6667, 0.1667, 0.3259], ["H", 0.8333, 0.5, 0.3259], ["H", 0.0, 0.8333, 0.3259], ["H", 0.0, 0.3333, 0.3259], ["Si", 0.996, 0.4953, 0.0009], ["Si", 0.1655, 0.827, 0.9974], ["Si", 0.002, 0.005, 0.9992], ["Si", 0.1635, 0.3284, 0.9994], ["Si", 0.3277, 0.669, 0.9977], ["Si", 0.3384, 0.1714, 0.9996], ["Si", 0.5032, 0.5088, 0.0003], ["Si", 0.6687, 0.8389, 0.9995], ["Si", 0.5001, 0.9993, 0.0007], ["Si", 0.66, 0.3305, 0.0014], ["Si", 0.824, 0.6612, 0.9991], ["Si", 0.8333, 0.1741, 0.0002], ["C", 0.1624, 0.6638, 0.0133], ["C", 0.3312, 0.9994, 0.0121], ["C", 0.1698, 0.1666, 0.0132], ["C", 0.3302, 0.5006, 0.0111], ["C", 0.4984, 0.8317, 0.0128], ["C", 0.499, 0.3381, 0.0138], ["C", 0.6675, 0.6724, 0.0142], ["C", 0.8351, 0.0058, 0.0126], ["C", 0.665, 0.1669, 0.0141], ["C", 0.8293, 0.4981, 0.0132], ["C", 0.9976, 0.832, 0.0102], ["C", 0.0013, 0.3329, 0.0142], ["Si", 0.1662, 0.6663, 0.0522], ["Si", 0.3324, 0.9996, 0.0519], ["Si", 0.1675, 0.1666, 0.0524], ["Si", 0.3324, 0.5004, 0.0515], ["Si", 0.4995, 0.8325, 0.0521], ["Si", 0.4997, 0.3342, 0.0528], ["Si", 0.667, 0.668, 0.0527], ["Si", 0.8337, 0.0012, 0.0521], ["Si", 0.6666, 0.1666, 0.0529], ["Si", 0.8325, 0.4999, 0.0524], ["Si", 0.9997, 0.833, 0.0512], ["Si", 0.0006, 0.3332, 0.0528], ["C", 0.1667, 0.5, 0.0655], ["C", 0.3333, 0.8333, 0.0655], ["C", 0.1667, 1.0, 0.0655], ["C", 0.3333, 0.3333, 0.0655], ["C", 0.5, 0.6667, 0.0655], ["C", 0.5, 0.1667, 0.0655], ["C", 0.6667, 0.5, 0.0655], ["C", 0.8333, 0.8333, 0.0655], ["C", 0.6667, 1.0, 0.0655], ["C", 0.8333, 0.3333, 0.0655], ["C", 0.0, 0.6667, 0.0655], ["C", 0.0, 0.1667, 0.0655], ["Si", 0.1667, 0.5, 0.105], ["Si", 0.3333, 0.8333, 0.105], ["Si", 0.1667, 1.0, 0.105], ["Si", 0.3333, 0.3333, 0.105], ["Si", 0.5, 0.6667, 0.105], ["Si", 0.5, 0.1667, 0.105], ["Si", 0.6667, 0.5, 0.105], ["Si", 0.8333, 0.8333, 0.105], ["Si", 0.6667, 1.0, 0.105], ["Si", 0.8333, 0.3333, 0.105], ["Si", 0.0, 0.6667, 0.105], ["Si", 0.0, 0.1667, 0.105], ["C", 0.1667, 0.6667, 0.1181], ["C", 0.3333, 0.0, 0.1181], ["C", 0.1667, 0.1667, 0.1181], ["C", 0.3333, 0.5, 0.1181], ["C", 0.5, 0.8333, 0.1181], ["C", 0.5, 0.3333, 0.1181], ["C", 0.6667, 0.6667, 0.1181], ["C", 0.8333, 0.0, 0.1181], ["C", 0.6667, 0.1667, 0.1181], ["C", 0.8333, 0.5, 0.1181], ["C", 0.0, 0.8333, 0.1181], ["C", 0.0, 0.3333, 0.1181], ["Si", 0.1667, 0.6667, 0.1575], ["Si", 0.3333, 0.0, 0.1575], ["Si", 0.1667, 0.1667, 0.1575], ["Si", 0.3333, 0.5, 0.1575], ["Si", 0.5, 0.8333, 0.1575], ["Si", 0.5, 0.3333, 0.1575], ["Si", 0.6667, 0.6667, 0.1575], ["Si", 0.8333, 0.0, 0.1575], ["Si", 0.6667, 0.1667, 0.1575], ["Si", 0.8333, 0.5, 0.1575], ["Si", 0.0, 0.8333, 0.1575], ["Si", 0.0, 0.3333, 0.1575], ["C", 1.0, 0.5, 0.1705], ["C", 0.1667, 0.8333, 0.1705], ["C", 0.0, 0.0, 0.1705], ["C", 0.1667, 0.3333, 0.1705], ["C", 0.3333, 0.6667, 0.1705], ["C", 0.3333, 0.1667, 0.1705], ["C", 0.5, 0.5, 0.1705], ["C", 0.6667, 0.8333, 0.1705], ["C", 0.5, 1.0, 0.1705], ["C", 0.6667, 0.3333, 0.1705], ["C", 0.8333, 0.6667, 0.1705], ["C", 0.8333, 0.1667, 0.1705], ["Si", 1.0, 0.5, 0.21], ["Si", 0.1667, 0.8333, 0.21], ["Si", 0.0, 0.0, 0.21], ["Si", 0.1667, 0.3333, 0.21], ["Si", 0.3333, 0.6667, 0.21], ["Si", 0.3333, 0.1667, 0.21], ["Si", 0.5, 0.5, 0.21], ["Si", 0.6667, 0.8333, 0.21], ["Si", 0.5, 1.0, 0.21], ["Si", 0.6667, 0.3333, 0.21], ["Si", 0.8333, 0.6667, 0.21], ["Si", 0.8333, 0.1667, 0.21], ["C", 0.1667, 0.6667, 0.2231], ["C", 0.3333, 0.0, 0.2231], ["C", 0.1667, 0.1667, 0.2231], ["C", 0.3333, 0.5, 0.2231], ["C", 0.5, 0.8333, 0.2231], ["C", 0.5, 0.3333, 0.2231], ["C", 0.6667, 0.6667, 0.2231], ["C", 0.8333, 0.0, 0.2231], ["C", 0.6667, 0.1667, 0.2231], ["C", 0.8333, 0.5, 0.2231], ["C", 0.0, 0.8333, 0.2231], ["C", 0.0, 0.3333, 0.2231], ["H", 0.1667, 0.6667, 0.2454], ["H", 0.3333, 0.0, 0.2454], ["H", 0.1667, 0.1667, 0.2454], ["H", 0.3333, 0.5, 0.2454], ["H", 0.5, 0.8333, 0.2454], ["H", 0.5, 0.3333, 0.2454], ["H", 0.6667, 0.6667, 0.2454], ["H", 0.8333, 0.0, 0.2454], ["H", 0.6667, 0.1667, 0.2454], ["H", 0.8333, 0.5, 0.2454], ["H", 0.0, 0.8333, 0.2454], ["H", 0.0, 0.3333, 0.2454], ["B", 0.1366, 0.1218, 0.8744], ["O", 0.1731, 0.8365, 0.6038], ["B", 0.0882, 0.5394, 0.9096], ["O", 0.6832, 0.8598, 0.9661], ["B", 0.1222, 0.1815, 0.7749], ["O", 0.5262, 0.5381, 0.967], ["O", 0.9784, 0.1253, 0.7694], ["O", 0.3944, 0.5736, 0.6478], ["O", 0.3973, 0.1909, 0.7388], ["O", 0.8304, 0.9652, 0.6422], ["O", 0.4276, 0.5933, 0.6998], ["B", 0.6633, 0.3343, 0.8646], ["O", 0.0975, 0.8887, 0.6465], ["B", 0.5559, 0.9596, 0.6776], ["O", 0.0047, 0.0697, 0.868], ["O", 0.5585, 0.4814, 0.7168], ["O", 0.9062, 0.7584, 0.6772], ["P", 0.9001, 0.0757, 0.836], ["B", 0.403, 0.0075, 0.7984], ["O", 0.3575, 0.8702, 0.9302], ["O", 0.173, 0.8067, 0.9643], ["B", 0.9731, 0.829, 0.7584], ["O", 0.2775, 0.6849, 0.6774], ["O", 0.1417, 0.2968, 0.9657], ["B", 0.6518, 0.1628, 0.7781], ["O", 0.0038, 0.8165, 0.7867], ["B", 0.8491, 0.3131, 0.9], ["O", 0.0075, 0.1681, 0.9262], ["O", 0.8399, 0.7884, 0.7498], ["O", 0.5936, 0.7036, 0.7394], ["O", 0.8609, 0.6538, 0.6039], ["O", 0.4789, 0.5221, 0.6056], ["O", 0.6806, 0.04, 0.6951], ["O", 0.6588, 0.4166, 0.6782], ["O", 0.65, 0.2897, 0.7757], ["O", 0.7743, 0.9515, 0.9205], ["O", 0.2289, 0.254, 0.7555], ["O", 0.1093, 0.8934, 0.8336], ["O", 0.0888, 0.8724, 0.7417], ["B", 0.7345, 0.8308, 0.6318], ["O", 0.1964, 0.7355, 0.8575], ["O", 0.3357, 0.9519, 0.6413], ["O", 0.7725, 0.3453, 0.88], ["O", 0.7512, 0.0248, 0.8446], ["B", 0.8662, 0.0959, 0.9151], ["O", 0.6985, 0.5112, 0.7954], ["O", 0.1742, 0.7947, 0.704], ["O", 0.8359, 0.2054, 0.9665], ["O", 0.0205, 0.4303, 0.894], ["B", 0.6574, 0.6131, 0.9529], ["O", 0.4212, 0.2589, 0.6922], ["O", 0.5063, 0.0079, 0.6043], ["O", 0.3142, 0.6823, 0.9646], ["B", 0.1781, 0.269, 0.6297], ["O", 0.9725, 0.6328, 0.6448], ["O", 0.0105, 0.0341, 0.9655], ["O", 0.7324, 0.9319, 0.7613], ["O", 0.1805, 0.3377, 0.6051], ["B", 0.3908, 0.2467, 0.63], ["O", 0.5104, 0.0048, 0.9675], ["O", 0.5311, 0.0372, 0.787], ["P", 0.9621, 0.8162, 0.8175], ["O", 0.3476, 0.2205, 0.8346], ["B", 0.9415, 0.6025, 0.6177], ["B", 0.3674, 0.2718, 0.7566], ["B", 0.9908, 0.7593, 0.6564], ["B", 0.8788, 0.34, 0.9533], ["O", 0.9907, 0.5202, 0.6042], ["O", 0.2665, 0.1657, 0.8811], ["O", 0.6349, 0.3104, 0.9675], ["B", 0.6027, 0.3839, 0.7818], ["P", 0.2486, 0.872, 0.8429], ["O", 0.8188, 0.205, 0.6065], ["B", 0.5462, 0.3892, 0.6965], ["P", 0.414, 0.6676, 0.6744], ["O", 0.668, 0.822, 0.6064], ["O", 0.3422, 0.1702, 0.6048], ["O", 0.6974, 0.4148, 0.8396], ["P", 0.5071, 0.2626, 0.9454], ["O", 0.3289, 0.8822, 0.8146], ["O", 0.5772, 0.0328, 0.6512], ["O", 0.6902, 0.3349, 0.6015], ["B", 0.3821, 0.1705, 0.8598], ["B", 0.1589, 0.9024, 0.7168], ["O", 0.7796, 0.1665, 0.7723], ["O", 0.6889, 0.7135, 0.6956], ["B", 0.2964, 0.8113, 0.6917], ["B", 0.2851, 0.1586, 0.8104], ["B", 0.2524, 0.7516, 0.9469], ["O", 0.5325, 0.3827, 0.9274], ["O", 0.756, 0.316, 0.6459], ["B", 0.4496, 0.9949, 0.9419], ["O", 0.2242, 0.0353, 0.7048], ["O", 0.3438, 0.0145, 0.8581], ["B", 0.7135, 0.8404, 0.9385], ["O", 0.9989, 0.0134, 0.6055], ["O", 0.6752, 0.7022, 0.9308], ["B", 0.7209, 0.8077, 0.7501], ["O", 0.3017, 0.2878, 0.6418], ["O", 0.4277, 0.93, 0.6933], ["O", 0.3371, 0.0871, 0.7941], ["O", 0.3647, 0.1941, 0.9653], ["B", 0.9579, 0.0544, 0.6302], ["O", 0.4885, 0.1276, 0.9293], ["O", 0.8354, 0.3533, 0.9282], ["O", 0.8243, 0.1691, 0.8986], ["B", 0.5771, 0.6241, 0.7144], ["B", 0.7567, 0.2808, 0.6186], ["B", 0.2043, 0.8952, 0.6299], ["O", 0.9708, 0.4668, 0.9677], ["B", 0.7538, 0.5232, 0.8215], ["B", 0.4097, 0.5856, 0.6192], ["O", 0.3491, 0.6551, 0.6051], ["B", 0.8025, 0.0455, 0.7001], ["O", 0.4709, 0.3672, 0.7746], ["O", 0.7106, 0.7126, 0.6462], ["O", 0.543, 0.8168, 0.6683], ["B", 0.3435, 0.1608, 0.7121], ["B", 0.831, 0.0722, 0.7676], ["O", 0.5144, 0.2647, 0.6407], ["B", 0.0533, 0.1655, 0.9522], ["O", 0.0491, 0.1827, 0.6421], ["O", 0.8839, 0.8988, 0.8226], ["O", 0.152, 0.6438, 0.9261], ["O", 0.785, 0.6351, 0.9659], ["B", 0.7662, 0.7249, 0.6737], ["O", 0.5208, 0.2509, 0.8707], ["O", 0.9188, 0.0559, 0.7065], ["O", 0.1653, 0.1632, 0.801], ["B", 0.4739, 0.9977, 0.6324], ["O", 0.8757, 0.6598, 0.8287], ["B", 0.642, 0.3326, 0.6555]]}, "structure_after_r2scan": {"lattice_angstrom": [[9.228, 5.328, 0.0], [-9.228, 5.328, 0.0], [0.0, 0.0, 47.963]], "sites_fractional": [["Si", 0.999, 0.5039, 0.5709], ["Si", 0.1684, 0.8362, 0.5702], ["Si", 0.0001, 0.0025, 0.5715], ["Si", 0.1683, 0.3332, 0.5715], ["Si", 0.3353, 0.6649, 0.5709], ["Si", 0.3352, 0.1671, 0.5714], ["Si", 0.4979, 0.5041, 0.5715], ["Si", 0.6699, 0.8327, 0.5731], ["Si", 0.5005, 0.9994, 0.5714], ["Si", 0.6698, 0.3335, 0.5694], ["Si", 0.8364, 0.6642, 0.5702], ["Si", 0.8298, 0.1725, 0.5723], ["C", 0.1692, 0.6684, 0.5587], ["C", 0.3353, 0.0015, 0.5582], ["C", 0.1679, 0.167, 0.5585], ["C", 0.3316, 0.4988, 0.5574], ["C", 0.5027, 0.8329, 0.5593], ["C", 0.5013, 0.3369, 0.5595], ["C", 0.669, 0.6673, 0.5591], ["C", 0.8325, 0.0037, 0.56], ["C", 0.6642, 0.1648, 0.5572], ["C", 0.8339, 0.4997, 0.5564], ["C", 0.0004, 0.8356, 0.5582], ["C", 0.0011, 0.3357, 0.5596], ["Si", 0.1672, 0.6666, 0.5189], ["Si", 0.3337, 0.0003, 0.5188], ["Si", 0.1669, 0.1666, 0.519], ["Si", 0.3327, 0.4995, 0.5185], ["Si", 0.5009, 0.8333, 0.5193], ["Si", 0.5001, 0.3343, 0.5192], ["Si", 0.667, 0.6667, 0.5192], ["Si", 0.8325, 0.0007, 0.5195], ["Si", 0.6662, 0.1657, 0.5185], ["Si", 0.8334, 0.4999, 0.5181], ["Si", 0.0, 0.834, 0.5188], ["Si", 0.0001, 0.3337, 0.5193], ["C", 0.1667, 0.5, 0.5059], ["C", 0.3333, 0.8333, 0.5059], ["C", 0.1667, 1.0, 0.5059], ["C", 0.3333, 0.3333, 0.5059], ["C", 0.5, 0.6667, 0.5059], ["C", 0.5, 0.1667, 0.5059], ["C", 0.6667, 0.5, 0.5059], ["C", 0.8333, 0.8333, 0.5059], ["C", 0.6667, 1.0, 0.5059], ["C", 0.8333, 0.3333, 0.5059], ["C", 0.0, 0.6667, 0.5059], ["C", 0.0, 0.1667, 0.5059], ["Si", 0.1667, 0.5, 0.4664], ["Si", 0.3333, 0.8333, 0.4664], ["Si", 0.1667, 1.0, 0.4664], ["Si", 0.3333, 0.3333, 0.4664], ["Si", 0.5, 0.6667, 0.4664], ["Si", 0.5, 0.1667, 0.4664], ["Si", 0.6667, 0.5, 0.4664], ["Si", 0.8333, 0.8333, 0.4664], ["Si", 0.6667, 1.0, 0.4664], ["Si", 0.8333, 0.3333, 0.4664], ["Si", 0.0, 0.6667, 0.4664], ["Si", 0.0, 0.1667, 0.4664], ["C", 0.1667, 0.6667, 0.4532], ["C", 0.3333, 0.0, 0.4532], ["C", 0.1667, 0.1667, 0.4532], ["C", 0.3333, 0.5, 0.4532], ["C", 0.5, 0.8333, 0.4532], ["C", 0.5, 0.3333, 0.4532], ["C", 0.6667, 0.6667, 0.4532], ["C", 0.8333, 0.0, 0.4532], ["C", 0.6667, 0.1667, 0.4532], ["C", 0.8333, 0.5, 0.4532], ["C", 0.0, 0.8333, 0.4532], ["C", 0.0, 0.3333, 0.4532], ["Si", 0.1667, 0.6667, 0.4139], ["Si", 0.3333, 0.0, 0.4139], ["Si", 0.1667, 0.1667, 0.4139], ["Si", 0.3333, 0.5, 0.4139], ["Si", 0.5, 0.8333, 0.4139], ["Si", 0.5, 0.3333, 0.4139], ["Si", 0.6667, 0.6667, 0.4139], ["Si", 0.8333, 0.0, 0.4139], ["Si", 0.6667, 0.1667, 0.4139], ["Si", 0.8333, 0.5, 0.4139], ["Si", 0.0, 0.8333, 0.4139], ["Si", 0.0, 0.3333, 0.4139], ["C", 1.0, 0.5, 0.4009], ["C", 0.1667, 0.8333, 0.4009], ["C", 0.0, 0.0, 0.4009], ["C", 0.1667, 0.3333, 0.4009], ["C", 0.3333, 0.6667, 0.4009], ["C", 0.3333, 0.1667, 0.4009], ["C", 0.5, 0.5, 0.4009], ["C", 0.6667, 0.8333, 0.4009], ["C", 0.5, 1.0, 0.4009], ["C", 0.6667, 0.3333, 0.4009], ["C", 0.8333, 0.6667, 0.4009], ["C", 0.8333, 0.1667, 0.4009], ["Si", 1.0, 0.5, 0.3614], ["Si", 0.1667, 0.8333, 0.3614], ["Si", 0.0, 0.0, 0.3614], ["Si", 0.1667, 0.3333, 0.3614], ["Si", 0.3333, 0.6667, 0.3614], ["Si", 0.3333, 0.1667, 0.3614], ["Si", 0.5, 0.5, 0.3614], ["Si", 0.6667, 0.8333, 0.3614], ["Si", 0.5, 1.0, 0.3614], ["Si", 0.6667, 0.3333, 0.3614], ["Si", 0.8333, 0.6667, 0.3614], ["Si", 0.8333, 0.1667, 0.3614], ["C", 0.1667, 0.6667, 0.3482], ["C", 0.3333, 0.0, 0.3482], ["C", 0.1667, 0.1667, 0.3482], ["C", 0.3333, 0.5, 0.3482], ["C", 0.5, 0.8333, 0.3482], ["C", 0.5, 0.3333, 0.3482], ["C", 0.6667, 0.6667, 0.3482], ["C", 0.8333, 0.0, 0.3482], ["C", 0.6667, 0.1667, 0.3482], ["C", 0.8333, 0.5, 0.3482], ["C", 0.0, 0.8333, 0.3482], ["C", 0.0, 0.3333, 0.3482], ["H", 0.1667, 0.6667, 0.3259], ["H", 0.3333, 0.0, 0.3259], ["H", 0.1667, 0.1667, 0.3259], ["H", 0.3333, 0.5, 0.3259], ["H", 0.5, 0.8333, 0.3259], ["H", 0.5, 0.3333, 0.3259], ["H", 0.6667, 0.6667, 0.3259], ["H", 0.8333, 0.0, 0.3259], ["H", 0.6667, 0.1667, 0.3259], ["H", 0.8333, 0.5, 0.3259], ["H", 0.0, 0.8333, 0.3259], ["H", 0.0, 0.3333, 0.3259], ["Si", 0.9941, 0.4929, 0.0008], ["Si", 0.1648, 0.8255, 0.9979], ["Si", 0.0006, 0.0023, 0.9996], ["Si", 0.1616, 0.326, 0.9993], ["Si", 0.3269, 0.6665, 0.9982], ["Si", 0.3375, 0.1692, 0.9999], ["Si", 0.5022, 0.5056, 0.0004], ["Si", 0.6672, 0.8367, 0.0001], ["Si", 0.499, 0.9973, 0.0012], ["Si", 0.6593, 0.3291, 0.0014], ["Si", 0.8247, 0.6606, 0.9996], ["Si", 0.8318, 0.1706, 0.0007], ["C", 0.1611, 0.6615, 0.0131], ["C", 0.3304, 0.9979, 0.0121], ["C", 0.169, 0.165, 0.0129], ["C", 0.3295, 0.4984, 0.0106], ["C", 0.4974, 0.8299, 0.0128], ["C", 0.4983, 0.3361, 0.0138], ["C", 0.6664, 0.6704, 0.0141], ["C", 0.834, 0.0031, 0.0127], ["C", 0.6641, 0.1655, 0.0139], ["C", 0.8288, 0.4968, 0.013], ["C", 0.9977, 0.8309, 0.0102], ["C", 0.0004, 0.3313, 0.014], ["Si", 0.1656, 0.6655, 0.0522], ["Si", 0.3321, 0.9992, 0.052], ["Si", 0.1674, 0.1663, 0.0523], ["Si", 0.3321, 0.4996, 0.0516], ["Si", 0.4992, 0.832, 0.0522], ["Si", 0.4995, 0.3338, 0.0528], ["Si", 0.6667, 0.6675, 0.0527], ["Si", 0.8334, 0.0007, 0.0523], ["Si", 0.6664, 0.1664, 0.0529], ["Si", 0.8323, 0.4995, 0.0525], ["Si", 0.9996, 0.8327, 0.0514], ["Si", 0.0005, 0.3329, 0.0527], ["C", 0.1667, 0.5, 0.0655], ["C", 0.3333, 0.8333, 0.0655], ["C", 0.1667, 1.0, 0.0655], ["C", 0.3333, 0.3333, 0.0655], ["C", 0.5, 0.6667, 0.0655], ["C", 0.5, 0.1667, 0.0655], ["C", 0.6667, 0.5, 0.0655], ["C", 0.8333, 0.8333, 0.0655], ["C", 0.6667, 1.0, 0.0655], ["C", 0.8333, 0.3333, 0.0655], ["C", 0.0, 0.6667, 0.0655], ["C", 0.0, 0.1667, 0.0655], ["Si", 0.1667, 0.5, 0.105], ["Si", 0.3333, 0.8333, 0.105], ["Si", 0.1667, 1.0, 0.105], ["Si", 0.3333, 0.3333, 0.105], ["Si", 0.5, 0.6667, 0.105], ["Si", 0.5, 0.1667, 0.105], ["Si", 0.6667, 0.5, 0.105], ["Si", 0.8333, 0.8333, 0.105], ["Si", 0.6667, 1.0, 0.105], ["Si", 0.8333, 0.3333, 0.105], ["Si", 0.0, 0.6667, 0.105], ["Si", 0.0, 0.1667, 0.105], ["C", 0.1667, 0.6667, 0.1181], ["C", 0.3333, 0.0, 0.1181], ["C", 0.1667, 0.1667, 0.1181], ["C", 0.3333, 0.5, 0.1181], ["C", 0.5, 0.8333, 0.1181], ["C", 0.5, 0.3333, 0.1181], ["C", 0.6667, 0.6667, 0.1181], ["C", 0.8333, 0.0, 0.1181], ["C", 0.6667, 0.1667, 0.1181], ["C", 0.8333, 0.5, 0.1181], ["C", 0.0, 0.8333, 0.1181], ["C", 0.0, 0.3333, 0.1181], ["Si", 0.1667, 0.6667, 0.1575], ["Si", 0.3333, 0.0, 0.1575], ["Si", 0.1667, 0.1667, 0.1575], ["Si", 0.3333, 0.5, 0.1575], ["Si", 0.5, 0.8333, 0.1575], ["Si", 0.5, 0.3333, 0.1575], ["Si", 0.6667, 0.6667, 0.1575], ["Si", 0.8333, 0.0, 0.1575], ["Si", 0.6667, 0.1667, 0.1575], ["Si", 0.8333, 0.5, 0.1575], ["Si", 0.0, 0.8333, 0.1575], ["Si", 0.0, 0.3333, 0.1575], ["C", 1.0, 0.5, 0.1705], ["C", 0.1667, 0.8333, 0.1705], ["C", 0.0, 0.0, 0.1705], ["C", 0.1667, 0.3333, 0.1705], ["C", 0.3333, 0.6667, 0.1705], ["C", 0.3333, 0.1667, 0.1705], ["C", 0.5, 0.5, 0.1705], ["C", 0.6667, 0.8333, 0.1705], ["C", 0.5, 1.0, 0.1705], ["C", 0.6667, 0.3333, 0.1705], ["C", 0.8333, 0.6667, 0.1705], ["C", 0.8333, 0.1667, 0.1705], ["Si", 1.0, 0.5, 0.21], ["Si", 0.1667, 0.8333, 0.21], ["Si", 0.0, 0.0, 0.21], ["Si", 0.1667, 0.3333, 0.21], ["Si", 0.3333, 0.6667, 0.21], ["Si", 0.3333, 0.1667, 0.21], ["Si", 0.5, 0.5, 0.21], ["Si", 0.6667, 0.8333, 0.21], ["Si", 0.5, 1.0, 0.21], ["Si", 0.6667, 0.3333, 0.21], ["Si", 0.8333, 0.6667, 0.21], ["Si", 0.8333, 0.1667, 0.21], ["C", 0.1667, 0.6667, 0.2231], ["C", 0.3333, 0.0, 0.2231], ["C", 0.1667, 0.1667, 0.2231], ["C", 0.3333, 0.5, 0.2231], ["C", 0.5, 0.8333, 0.2231], ["C", 0.5, 0.3333, 0.2231], ["C", 0.6667, 0.6667, 0.2231], ["C", 0.8333, 0.0, 0.2231], ["C", 0.6667, 0.1667, 0.2231], ["C", 0.8333, 0.5, 0.2231], ["C", 0.0, 0.8333, 0.2231], ["C", 0.0, 0.3333, 0.2231], ["H", 0.1667, 0.6667, 0.2454], ["H", 0.3333, 0.0, 0.2454], ["H", 0.1667, 0.1667, 0.2454], ["H", 0.3333, 0.5, 0.2454], ["H", 0.5, 0.8333, 0.2454], ["H", 0.5, 0.3333, 0.2454], ["H", 0.6667, 0.6667, 0.2454], ["H", 0.8333, 0.0, 0.2454], ["H", 0.6667, 0.1667, 0.2454], ["H", 0.8333, 0.5, 0.2454], ["H", 0.0, 0.8333, 0.2454], ["H", 0.0, 0.3333, 0.2454], ["B", 0.1279, 0.0828, 0.8862], ["O", 0.1658, 0.8338, 0.604], ["B", 0.0876, 0.5293, 0.911], ["O", 0.6799, 0.8553, 0.9662], ["B", 0.0703, 0.1147, 0.7826], ["O", 0.5279, 0.531, 0.9667], ["O", 0.9333, 0.0547, 0.7779], ["O", 0.3949, 0.5721, 0.6474], ["O", 0.3553, 0.132, 0.7459], ["O", 0.8379, 0.9512, 0.6434], ["O", 0.4213, 0.5306, 0.6976], ["B", 0.6556, 0.2915, 0.8664], ["O", 0.1046, 0.8899, 0.6479], ["B", 0.5411, 0.9238, 0.6799], ["O", 0.0242, 0.0314, 0.8665], ["O", 0.5307, 0.4137, 0.721], ["O", 0.904, 0.7687, 0.6767], ["P", 0.9594, 0.0148, 0.8369], ["B", 0.3851, 0.9722, 0.8021], ["O", 0.3563, 0.8648, 0.9302], ["O", 0.1731, 0.8036, 0.9645], ["B", 0.9349, 0.7529, 0.7629], ["O", 0.2751, 0.6459, 0.6829], ["O", 0.1352, 0.2908, 0.9652], ["B", 0.6319, 0.1244, 0.7756], ["O", 0.9866, 0.7508, 0.7916], ["B", 0.8571, 0.3051, 0.9003], ["O", 0.0052, 0.1569, 0.9252], ["O", 0.8, 0.7212, 0.76], ["O", 0.5705, 0.6447, 0.7386], ["O", 0.8538, 0.6525, 0.6041], ["O", 0.4797, 0.5196, 0.6056], ["O", 0.6684, 0.0318, 0.6965], ["O", 0.6357, 0.3459, 0.6837], ["O", 0.6444, 0.2586, 0.7746], ["O", 0.7661, 0.9459, 0.9204], ["O", 0.1973, 0.19, 0.7705], ["O", 0.0986, 0.8143, 0.8387], ["O", 0.0379, 0.7876, 0.7442], ["B", 0.7342, 0.821, 0.6328], ["O", 0.2086, 0.6613, 0.8569], ["O", 0.331, 0.9204, 0.6416], ["O", 0.7795, 0.3411, 0.879], ["O", 0.8524, 0.0598, 0.8343], ["B", 0.8635, 0.0876, 0.9151], ["O", 0.6856, 0.4684, 0.7976], ["O", 0.166, 0.7455, 0.7096], ["O", 0.8344, 0.1983, 0.9665], ["O", 0.022, 0.4204, 0.8948], ["B", 0.6594, 0.6127, 0.9536], ["O", 0.3965, 0.1869, 0.698], ["O", 0.5085, 0.0014, 0.6053], ["O", 0.3119, 0.6777, 0.9647], ["B", 0.1796, 0.2658, 0.6299], ["O", 0.9623, 0.6338, 0.6451], ["O", 0.0074, 0.0286, 0.9654], ["O", 0.6943, 0.8695, 0.7618], ["O", 0.1811, 0.335, 0.6057], ["B", 0.3845, 0.2325, 0.6305], ["O", 0.5073, 0.9996, 0.9678], ["O", 0.5053, 0.0109, 0.7874], ["P", 0.9553, 0.7439, 0.8224], ["O", 0.3097, 0.1319, 0.8466], ["B", 0.9344, 0.6016, 0.6176], ["B", 0.3374, 0.2099, 0.7657], ["B", 0.9883, 0.7639, 0.6564], ["B", 0.8759, 0.3312, 0.9537], ["O", 0.9867, 0.5212, 0.6048], ["O", 0.2353, 0.1159, 0.8999], ["O", 0.6356, 0.311, 0.967], ["B", 0.589, 0.3415, 0.7837], ["P", 0.2476, 0.804, 0.8475], ["O", 0.8171, 0.1951, 0.6064], ["B", 0.5225, 0.3196, 0.7011], ["P", 0.4124, 0.633, 0.6771], ["O", 0.6712, 0.8163, 0.6073], ["O", 0.3369, 0.1606, 0.6053], ["O", 0.6455, 0.356, 0.8411], ["P", 0.5061, 0.2574, 0.9453], ["O", 0.3371, 0.8538, 0.8195], ["O", 0.563, 0.9719, 0.6516], ["O", 0.6898, 0.3289, 0.6029], ["B", 0.3893, 0.0865, 0.8643], ["B", 0.1283, 0.8381, 0.7213], ["O", 0.7447, 0.1112, 0.7666], ["O", 0.6838, 0.6344, 0.6975], ["B", 0.288, 0.7713, 0.6954], ["B", 0.2488, 0.0846, 0.8222], ["B", 0.2527, 0.7495, 0.948], ["O", 0.528, 0.3691, 0.9252], ["O", 0.7375, 0.2753, 0.6469], ["B", 0.4486, 0.9896, 0.9424], ["O", 0.1838, 0.9764, 0.7125], ["O", 0.3203, 0.9345, 0.8674], ["B", 0.7086, 0.8353, 0.9392], ["O", 0.9996, 0.0082, 0.6053], ["O", 0.6741, 0.6991, 0.9309], ["B", 0.6865, 0.7445, 0.7524], ["O", 0.304, 0.2846, 0.6423], ["O", 0.4111, 0.8995, 0.6945], ["O", 0.2947, 0.0354, 0.8011], ["O", 0.3656, 0.1917, 0.9651], ["B", 0.961, 0.046, 0.6302], ["O", 0.4899, 0.1217, 0.9295], ["O", 0.8322, 0.3377, 0.9276], ["O", 0.8294, 0.1608, 0.8963], ["B", 0.5599, 0.5578, 0.7145], ["B", 0.7488, 0.2629, 0.6187], ["B", 0.2032, 0.8854, 0.6302], ["O", 0.9645, 0.4599, 0.9672], ["B", 0.7221, 0.4676, 0.8244], ["B", 0.41, 0.5829, 0.6185], ["O", 0.3489, 0.6527, 0.6052], ["B", 0.768, 0.0359, 0.7112], ["O", 0.4487, 0.3119, 0.7814], ["O", 0.6934, 0.7008, 0.6489], ["O", 0.5439, 0.7851, 0.6804], ["B", 0.3107, 0.099, 0.7181], ["B", 0.7991, 0.0154, 0.7615], ["O", 0.4993, 0.2347, 0.6427], ["B", 0.0506, 0.1588, 0.9524], ["O", 0.0514, 0.1742, 0.6425], ["O", 0.8925, 0.8468, 0.8295], ["O", 0.1497, 0.6394, 0.9258], ["O", 0.7874, 0.6376, 0.966], ["B", 0.7554, 0.6991, 0.6746], ["O", 0.5243, 0.1662, 0.8722], ["O", 0.8659, 0.0444, 0.7274], ["O", 0.0996, 0.0838, 0.816], ["B", 0.4677, 0.9634, 0.6324], ["O", 0.8489, 0.597, 0.8343], ["B", 0.6238, 0.2861, 0.6579]]}, "definitions": "The barrier for holes is the channel's valence edge less the insulator's, and that for electrons is the insulator's conduction edge less the channel's. By our own rule, the glass's valence edge passes over one filled level for every 20 anions, which in oxides usually puts it 0.2 to 0.7 eV under the highest, and with nitrogen can put it further. Its conduction edge passes over up to as many empty levels that are spread over fewer than ten atoms.", "run_times": ["r²SCAN and HSE06 on the channel's crystal (8 atoms): 8 s on 16 vCPUs (Intel Xeon).", "melt, quench and vibrations of the glass with PET-MAD, 6 runs (130 atoms): 2,866 to 3,003 s each on 4 vCPUs (AMD EPYC).", "r²SCAN relaxation of the glass in the DFT code, with no result: 2,467 s on 16 vCPUs (Intel Xeon).", "r²SCAN relaxation of the glass in the DFT code, 5 runs (130 atoms): 525 to 730 s each on 16 vCPUs (AMD EPYC, Intel Xeon).", "levels of the glass in the DFT code, once with HSE06 and twice with dielectric-dependent PBE0, 5 runs (130 atoms): 299 to 601 s each on 16 vCPUs (AMD EPYC, Intel Xeon).", "melt and quench of the insulator on the channel with PET-MAD, 10 runs (300 atoms): 768 to 2,213 s each on 16 vCPUs (AMD EPYC, Intel Xeon).", "r²SCAN relaxation of the stack in the DFT code, 10 runs (396 atoms): 282 to 508 s each on 16 vCPUs (AMD EPYC, Intel Xeon)."]}